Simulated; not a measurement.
{"formula": "Y2Co2IrB6", "space_group": "Cmmm", "property": "relaxed structure and formation energy", "method": {"name": "r²SCAN", "program": "dft", "known_error": "On alloys and other crystals with few anions or none in our tests, it missed measured formation enthalpies by 0.05 eV per atom and volumes by 1.5% on average. Its competing phases and elements may have used any of our builds. Put on one zero, their energies agreed within 0.13 meV per atom in nine of ten, but about one magnetic run in fifty ended in another state."}, "notes": ["A learned potential took the relaxation's first steps, and DFT finished it. No distortion of lower symmetry was looked for, except any that an order of spins or orbitals brings, so the crystal may be unstable against one.", "The values with spin–orbit coupling rest on a further run, with no atom moved. All the others leave it out.", "The hull is built from a list of measured and predicted phases of these elements, in the same method. Most of those were relaxed by a learned potential and then loosely by DFT, which in a few left the potential's cell as it was.", "In our tests the cohesive energies of 22 transition metals missed by 0.4 eV per atom on average, and a compound carries its elements' errors in proportion.", "The states at the Fermi level are averaged over about 0.1 eV.", "A label such as B1 counts that element's sites, in the structure's order.", "Our list of phases has no other structure of this formula, so none was compared.", "r²SCAN puts the magnetic metals Cr, Fe and Co too low in energy beside many of their compounds, so one that has been made can seem unstable, most of all where that element is among its competing phases. In our tests, the formation energies of CoSb, Co₂P, Zr₂Co, HfCo₂, FeGe, FeSi and Cr₃Si lay about 0.1 to 0.2 eV per atom above measured ones, but those of Pt's alloys with Cr or Fe (CrPt₃, FePt, FePt₃ and Fe₃Pt) lay about as far below."], "values": {"formation_energy_eV_per_atom": -0.605, "energy_above_hull_meV_per_atom": 31, "cohesive_energy_eV_per_atom": 6.24, "band_gap_eV": 0.0, "states_at_fermi_level_per_eV_per_atom": 0.38, "unenhanced_sommerfeld_coefficient_mJ_per_K2_per_mol_of_atoms": 0.9, "density_g_per_cm3": 7.72, "volume_Å3_per_atom": 10.81, "magnetic_order": "none", "formation_energy_with_spin_orbit_eV_per_atom": -0.606, "band_gap_with_spin_orbit_eV": 0.0, "states_at_fermi_level_with_spin_orbit_per_eV_per_atom": 0.39, "dimensions_of_bonding": 3, "is_polar": false, "nearest_neighbours_Å": {"B–B": 1.73, "Co–B": 2.15, "Ir–B": 2.26, "Y–B": 2.73}, "neighbours": {"Y": "12 B (4 at 2.73 and 8 at 2.80 Å), 4 Co (2 at 2.84 and 2 at 3.01 Å), 2 Ir at 2.95 Å and 2 Y at 3.50 Å", "Co": "6 B at 2.15 Å, 2 Ir at 2.55 Å and 4 Y (2 at 2.84 and 2 at 3.01 Å)", "Ir": "4 B at 2.26 Å, 4 Co at 2.55 Å and 4 Y at 2.95 Å", "B1": "3 B (1 at 1.73 and 2 at 1.75 Å), 2 Co at 2.15 Å and 4 Y at 2.73 Å", "B2": "2 B at 1.75 and 1.78 Å (129° apart), 2 Co at 2.15 Å, 1 Ir at 2.26 Å and 4 Y at 2.80 Å"}, "shortest_distances_of_other_pairs_Å": {"Co–Co": 3.5, "Ir–Ir": 3.5}, "lowest_mixture_of_other_formulas": [{"formula": "YCoB4", "space_group": "Pbam", "share_of_atoms": 0.545, "formation_energy_eV_per_atom": -0.596, "structure_is_from": "the Materials Project"}, {"formula": "YCo2B2", "space_group": "I4/mmm", "share_of_atoms": 0.227, "formation_energy_eV_per_atom": -0.526, "structure_is_from": "the Materials Project"}, {"formula": "YIr2B2", "space_group": "Fddd", "share_of_atoms": 0.227, "formation_energy_eV_per_atom": -0.841, "structure_is_from": "the Materials Project"}], "energy_above_that_mixture_meV_per_atom": 31}, "structure": {"cell": {"a": 7.931, "b": 8.553, "c": 3.505}, "sites": [["Y", "4i", 0, 0.2222, 0], ["Co", "4g", 0.2667, 0, 0], ["Ir", "2c", 0.5, 0, 0.5], ["B", "4h", 0.1092, 0, 0.5], ["B", "8q", 0.237, 0.3534, 0.5]], "relaxed_in": "r²SCAN", "before_relaxation": {"source": "a calculated one, made by putting other elements into a structure from the Materials Project or the Crystallography Open Database and relaxing it with the learned potential PET-OMat", "space_group": "Cmmm", "cell": {"a": 7.913, "b": 8.604, "c": 3.51}, "sites": [["Y", "4i", 0, 0.2222, 0], ["Co", "4g", 0.2663, 0, 0], ["Ir", "2c", 0.5, 0, 0.5], ["B", "4h", 0.1106, 0, 0.5], ["B", "8q", 0.2363, 0.3515, 0.5]]}}, "notes_on_the_results": {"notes": ["The formation energy is relative to hcp Y (ferromagnetic in r²SCAN, unlike the real metal; the moments lower that metal by about 40 meV per Y atom), ferromagnetic fcc Co (lower in r²SCAN than its usual form), fcc Ir and α-rhombohedral B.", "No lower state came from starting with parallel or opposed spins."]}, "run_times": {"relaxation_and_ground_state": ["r²SCAN single point, 9 runs (11 atoms): from 10 s (252 k-points, light settings) to 24 s (252 k-points, spin-polarised, light settings) on 4 vCPUs (AMD EPYC), summing to 2.1 min.", "r²SCAN single point, 4 runs (22 atoms, spin-polarised, light settings): from 12 s (126 k-points) to 17 s (144 k-points) on 16 vCPUs (AMD EPYC), summing to 56 s.", "r²SCAN relaxation (11 atoms, 350 k-points, 6 steps): 10 s on 16 vCPUs (AMD EPYC).", "r²SCAN single point with band energies (11 atoms, 350 k-points, bands at 322 k-points): 8 s on 16 vCPUs (AMD EPYC).", "r²SCAN single point with density of states (11 atoms, 200 k-points, 1,600-point k-mesh for the density of states): 8 s on 16 vCPUs (AMD EPYC).", "r²SCAN+SOC single point with density of states (11 atoms, 200 k-points, 1,600-point k-mesh for the density of states): 24 s on 16 vCPUs (AMD EPYC).", "Together these used 37 vCPU-minutes."]}}